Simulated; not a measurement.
{"formula": "Ba2Ti6O11N2", "space_group": "Cm", "property": "electric field gradients and quadrupole couplings", "method": {"name": "r²SCAN", "program": "dft", "known_error": "In our tests on 74 crystals, 83 quadrupole couplings of various elements lay typically 10% from the measured ones, and within 25% four times in five, though small ones can be far off."}, "notes": ["The gradients are for atoms at rest. Vzz is the tensor's principal value of largest size. A coupling is the size of eQVzz/h, for the isotope's tabulated quadrupole moment Q (Stone, IAEA, INDC(NDS)-0833, 2021). A site's number counts its element's sites in the structure's order.", "The remaining notes are on the crystal's structure and ground state.", "The gap in r²SCAN is typically 20 to 30% too narrow, by our tests."], "caution": "Some of these results are doubtful; see the notes after them.", "structure": {"cell": {"a": 15.396, "b": 3.874, "c": 9.194, "beta": 97.98}, "sites": [["Ba", "2a", 0, 0, 0], ["Ba", "2a", 0.099, 0, 0.5383], ["Ti", "2a", 0.3026, 0, 0.9843], ["Ti", "2a", 0.3832, 0, 0.3237], ["Ti", "2a", 0.435, 0, 0.6761], ["Ti", "2a", 0.6652, 0, 0.8581], ["Ti", "2a", 0.7226, 0, 0.2031], ["Ti", "2a", 0.7901, 0, 0.5362], ["O", "2a", 0.2546, 0, 0.1928], ["O", "2a", 0.3079, 0, 0.5186], ["O", "2a", 0.3838, 0, 0.8536], ["O", "2a", 0.4262, 0, 0.1552], ["O", "2a", 0.4762, 0, 0.4687], ["O", "2a", 0.6263, 0, 0.067], ["O", "2a", 0.6834, 0, 0.3806], ["O", "2a", 0.718, 0, 0.6711], ["O", "2a", 0.7952, 0, 0.0152], ["O", "2a", 0.8494, 0, 0.3356], ["O", "2a", 0.909, 0, 0.6475], ["N", "2a", 0.1918, 0, 0.8751], ["N", "2a", 0.549, 0, 0.7643]], "relaxed_in": "r²SCAN", "starting_structure": "a calculated one from the Alexandria database"}, "values": {"sites": {"Ba1": {"Vzz_1e21_V_per_m2": 10.3, "asymmetry": 0.44, "isotope": "137Ba", "quadrupole_coupling_size_MHz": 58.6, "highest_NQR_line_MHz": 30.2}, "Ba2": {"Vzz_1e21_V_per_m2": 8.98, "asymmetry": 0.44, "isotope": "137Ba", "quadrupole_coupling_size_MHz": 51.2, "highest_NQR_line_MHz": 26.4}, "Ti1": {"Vzz_1e21_V_per_m2": -2.99, "asymmetry": 0.83, "isotope": "49Ti", "quadrupole_coupling_size_MHz": 17.9, "highest_NQR_line_MHz": 3.55}, "Ti2": {"Vzz_1e21_V_per_m2": -5.14, "asymmetry": 0.15, "isotope": "49Ti", "quadrupole_coupling_size_MHz": 30.7, "highest_NQR_line_MHz": 6.56}, "Ti3": {"Vzz_1e21_V_per_m2": -1.59, "asymmetry": 0.6, "isotope": "49Ti", "quadrupole_coupling_size_MHz": 9.5, "highest_NQR_line_MHz": 1.96}, "Ti4": {"Vzz_1e21_V_per_m2": -4.82, "asymmetry": 0.63, "isotope": "49Ti", "quadrupole_coupling_size_MHz": 28.8, "highest_NQR_line_MHz": 5.91}, "Ti5": {"Vzz_1e21_V_per_m2": -5.02, "asymmetry": 0.2, "isotope": "49Ti", "quadrupole_coupling_size_MHz": 30.0, "highest_NQR_line_MHz": 6.4}, "Ti6": {"Vzz_1e21_V_per_m2": -3.32, "asymmetry": 0.6, "isotope": "49Ti", "quadrupole_coupling_size_MHz": 19.8, "highest_NQR_line_MHz": 4.09}, "O1": {"Vzz_1e21_V_per_m2": 2.52, "asymmetry": 0.26, "isotope": "17O", "quadrupole_coupling_size_MHz": 1.56, "highest_NQR_line_MHz": 0.461}, "O2": {"Vzz_1e21_V_per_m2": -1.78, "asymmetry": 0.94, "isotope": "17O", "quadrupole_coupling_size_MHz": 1.1, "highest_NQR_line_MHz": 0.295}, "O3": {"Vzz_1e21_V_per_m2": 1.47, "asymmetry": 0.89, "isotope": "17O", "quadrupole_coupling_size_MHz": 0.911, "highest_NQR_line_MHz": 0.246}, "O4": {"Vzz_1e21_V_per_m2": -1.64, "asymmetry": 0.35, "isotope": "17O", "quadrupole_coupling_size_MHz": 1.01, "highest_NQR_line_MHz": 0.297}, "O5": {"Vzz_1e21_V_per_m2": -1.05, "asymmetry": 0.53, "isotope": "17O", "quadrupole_coupling_size_MHz": 0.648, "highest_NQR_line_MHz": 0.185}, "O6": {"Vzz_1e21_V_per_m2": 0.98, "asymmetry": 0.99, "isotope": "17O", "quadrupole_coupling_size_MHz": 0.606, "highest_NQR_line_MHz": 0.161}, "O7": {"Vzz_1e21_V_per_m2": -1.46, "asymmetry": 0.21, "isotope": "17O", "quadrupole_coupling_size_MHz": 0.902, "highest_NQR_line_MHz": 0.268}, "O8": {"Vzz_1e21_V_per_m2": 1.37, "asymmetry": 0.04, "isotope": "17O", "quadrupole_coupling_size_MHz": 0.845, "highest_NQR_line_MHz": 0.253}, "O9": {"Vzz_1e21_V_per_m2": 0.84, "asymmetry": 0.8, "isotope": "17O", "quadrupole_coupling_size_MHz": 0.519, "highest_NQR_line_MHz": 0.142}, "O10": {"Vzz_1e21_V_per_m2": 2.6, "asymmetry": 0.21, "isotope": "17O", "quadrupole_coupling_size_MHz": 1.61, "highest_NQR_line_MHz": 0.479}, "O11": {"Vzz_1e21_V_per_m2": -2.84, "asymmetry": 0.69, "isotope": "17O", "quadrupole_coupling_size_MHz": 1.76, "highest_NQR_line_MHz": 0.489}, "N1": {"Vzz_1e21_V_per_m2": -1.39, "asymmetry": 0.48, "Vzz_axis": "towards a neighbouring Ti", "isotope": "14N", "quadrupole_coupling_size_MHz": 0.689, "highest_NQR_line_MHz": 0.599}, "N2": {"Vzz_1e21_V_per_m2": -2.84, "asymmetry": 0.26, "Vzz_axis": "towards a neighbouring Ti", "isotope": "14N", "quadrupole_coupling_size_MHz": 1.4, "highest_NQR_line_MHz": 1.14}}}, "ground_state": {"method": "r²SCAN", "program": "dft", "energy_above_hull_meV_per_atom": 26, "magnetic_order": "none"}, "notes_on_the_results": {"notes": ["By Löwdin's projections, N1's p orbital along the axis of Vzz holds 1.41 electrons, and the two across it 1.37 each on average; N2's p orbital along the axis of Vzz holds 1.38 electrons, and the two across it 1.37 each on average. These counts move charge from anions to cations, so they compare only between sites with like neighbours, and to about 0.03 electron. In our tests an imbalance of under 0.2 electron followed the gradient poorly.", "Where the asymmetry is near 1, Vzz's sign and axis say little.", "The remaining notes are on the crystal's structure and ground state.", "Another structure of this formula, one from the Materials Project in space group Cm too but with its atoms arranged differently, lies 10 meV per atom below the crystal."]}, "run_times": {"this_property": ["r²SCAN single point with electric field gradients (21 atoms, 144 k-points): 14 s on 16 vCPUs (AMD EPYC).", "r²SCAN single point (21 atoms, 144 k-points): 23 s on 16 vCPUs (AMD EPYC).", "Together these used 9.9 vCPU-minutes."]}}